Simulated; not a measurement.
{"formula": "In4SbAs3", "space_group": "P-43m", "property": "phonon spectrum", "method": {"name": "harmonic phonons by finite displacements in r²SCAN+rVV10", "program": "The DFT code for the forces and phonopy 4.13 for the interpolation, with our own scripts for the force constants and sums", "known_error": "In our tests on crystals that r²SCAN makes metals without moments, the entropy at 298 K was typically 2% from the measured one and at worst 13% too low (13 crystals), the highest optical frequency at Γ, without any longitudinal shift, typically 4% and at worst 14% (14), and the zone's boundary wasn't tested."}, "notes": ["The force constants are from frozen waves at 4 distinct wavevectors, on a superlattice that is at least 12 Å across.", "The electrons are smeared by 0.15 eV, which weakens any anomaly that comes from the Fermi surface.", "The sums over the modes are given whether or not the crystal survives to each temperature, and leave out anharmonicity, thermal expansion and the electrons' part.", "The k-points can move a metal's low modes far: in our tests a denser mesh raised one by half in one metal, and made a large imaginary one real in another.", "An instability that the Fermi surface causes between the calculated wavevectors could be missed, as could a weak one to a uniform strain.", "The Debye temperature is that of a Debye spectrum with the same mean frequency, and can lie far from the usual one, which rests on the sound waves.", "The dispersion's lines are in the reciprocal axes of the conventional cell, and run from Γ up to the wave that doubles the primitive cell. A point with * is interpolated, which is least sure for the lowest branches, and can make a real mode imaginary.", "The values leave out spin–orbit coupling."], "caution": "Some of these results are doubtful; see the notes after them.", "values": {"has_imaginary_modes": false, "highest_frequency_cm-1": 219, "optical_frequencies_at_gamma_cm-1": [47, 47, 47, 47, 47, 47, 162, 162, 170, 178, 178, 178, 200, 200, 200, 207, 207, 207, 207, 207, 207], "frequencies_at_zone_boundary_cm-1": {"R": [38, 38, 38, 40, 40, 40, 40, 40, 143, 143, 143, 153, 184, 184, 184, 201, 201, 201, 201, 205, 205, 208, 208, 208], "X": [43, 43, 47, 47, 61, 61, 71, 73, 96, 100, 142, 147, 166, 166, 193, 195, 195, 206, 206, 207, 216, 216, 216, 219], "M": [45, 45, 47, 50, 65, 65, 67, 69, 115, 118, 118, 126, 181, 181, 183, 192, 199, 199, 204, 206, 214, 216, 216, 219]}, "dispersion_cm-1": {"(ζ, 0, 0)": {"ζ = 0": [0, 0, 0, 47, 47, 47, 47, 47, 47, 162, 162, 170, 178, 178, 178, 200, 200, 200, 207, 207, 207, 207, 207, 207], "ζ = 1/8*": [15, 15, 27, 48, 48, 49, 49, 51, 51, 153, 159, 165, 176, 176, 185, 199, 199, 203, 207, 207, 207, 208, 209, 209], "ζ = 1/4*": [28, 28, 49, 49, 52, 54, 54, 59, 60, 136, 153, 158, 172, 172, 190, 197, 197, 206, 206, 207, 209, 212, 213, 213], "ζ = 3/8*": [38, 38, 49, 49, 59, 59, 67, 69, 77, 117, 146, 150, 168, 168, 192, 196, 196, 206, 206, 207, 214, 215, 215, 217], "ζ = 1/2": [43, 43, 47, 47, 61, 61, 71, 73, 96, 100, 142, 147, 166, 166, 193, 195, 195, 206, 206, 207, 216, 216, 216, 219]}, "(ζ, ζ, 0)": {"ζ = 0": [0, 0, 0, 47, 47, 47, 47, 47, 47, 162, 162, 170, 178, 178, 178, 200, 200, 200, 207, 207, 207, 207, 207, 207], "ζ = 1/8*": [20, 21, 37, 48, 50, 50, 51, 52, 55, 150, 152, 160, 175, 182, 184, 198, 200, 201, 206, 207, 208, 208, 210, 211], "ζ = 1/4*": [35, 41, 50, 53, 53, 59, 60, 66, 71, 131, 134, 150, 171, 183, 186, 197, 199, 202, 206, 208, 210, 213, 214, 217], "ζ = 3/8*": [42, 49, 50, 53, 58, 64, 66, 70, 96, 120, 122, 138, 174, 182, 185, 194, 199, 201, 206, 206, 212, 216, 216, 219], "ζ = 1/2": [45, 45, 47, 50, 65, 65, 67, 69, 115, 118, 118, 126, 181, 181, 183, 192, 199, 199, 204, 206, 214, 216, 216, 219]}, "(ζ, ζ, ζ)": {"ζ = 0": [0, 0, 0, 47, 47, 47, 47, 47, 47, 162, 162, 170, 178, 178, 178, 200, 200, 200, 207, 207, 207, 207, 207, 207], "ζ = 1/8*": [24, 24, 46, 49, 49, 49, 56, 56, 56, 148, 148, 153, 180, 180, 183, 199, 199, 202, 206, 207, 207, 211, 212, 212], "ζ = 1/4*": [37, 37, 49, 49, 49, 63, 65, 65, 90, 133, 133, 138, 181, 181, 184, 198, 198, 204, 206, 207, 207, 215, 216, 216], "ζ = 3/8*": [39, 39, 44, 44, 44, 50, 52, 52, 126, 137, 137, 145, 182, 182, 184, 198, 198, 201, 207, 207, 207, 210, 212, 212], "ζ = 1/2": [38, 38, 38, 40, 40, 40, 40, 40, 143, 143, 143, 153, 184, 184, 184, 201, 201, 201, 201, 205, 205, 208, 208, 208]}}, "density_of_states": {"bin_width_cm-1": 20, "percent_of_modes": [0, 3, 23, 8, 1, 3, 7, 5, 6, 15, 29]}, "mean_frequency_cm-1": 138, "mean_frequency_by_element_cm-1": {"In": 118, "Sb": 131, "As": 167}, "debye_temperature_of_the_mean_frequency_K": 265, "widest_gap_cm-1": 0, "zero_point_energy_meV_per_atom": 25.7, "vibrational_free_energy_meV_per_atom": {"50 K": 24, "100 K": 18, "200 K": -7, "298 K": -43, "600 K": -197, "1000 K": -461}, "vibrational_entropy_J_per_K_mol_atoms": {"50 K": 6.8, "100 K": 16.4, "200 K": 30.6, "298 K": 39.9, "600 K": 56.9, "1000 K": 69.5}, "isochoric_heat_capacity_J_per_K_mol_atoms": {"50 K": 9.9, "100 K": 17.6, "200 K": 22.6, "298 K": 23.8, "600 K": 24.7, "1000 K": 24.8}, "isochoric_specific_heat_at_298_K_J_per_g_K": 0.237, "mean_on_site_force_constant_N_per_m": {"In": 123, "Sb": 152, "As": 141}, "rms_displacement_along_one_axis_at_298_K_Å": {"In": 0.115, "Sb": 0.106, "As": 0.105}, "rms_displacement_along_one_axis_at_0_K_Å": {"In": 0.043, "Sb": 0.039, "As": 0.043}}, "structure": {"cell": {"a": 6.195}, "sites": [["In", "4e", 0.2582, 0.2582, 0.2582], ["Sb", "1a", 0, 0, 0], ["As", "3c", 0, 0.5, 0.5]], "relaxed_in": "r²SCAN+rVV10", "starting_structure": "an ordered model of a disordered alloy, made by putting other elements into a structure from the Materials Project or the Crystallography Open Database and relaxing it with the learned potential PET-OMat"}, "ground_state": {"method": "r²SCAN+rVV10", "program": "dft", "energy_above_hull_meV_per_atom": 18, "magnetic_order": "none"}, "notes_on_the_results": {"notes": ["The zone's boundary is listed only where a wave doubles the cell. The softest mode there has 54% of its kinetic energy on In and 37% on Sb. Sb moves furthest.", "The spectrum has no gap wider than 6 cm⁻¹.", "It's calculated as a metal, without LO–TO splitting, so if the real crystal has a gap, the top of each band of modes may be too low.", "The remaining notes are on the crystal's structure and ground state.", "The ground state's bands, in r²SCAN+rVV10, touch or overlap only slightly, and that functional can close a real gap."]}, "run_times": {"this_property": ["r²SCAN+rVV10 single point (8 atoms, 432 k-points): 18 s on 4 vCPUs (AMD EPYC).", "r²SCAN+rVV10 single point, 14 runs: from 20 s (8 atoms, 432 k-points) to 70 s (16 atoms, 216 k-points) on 16 vCPUs, summing to 10 min.", "phonopy, phonon spectrum and thermal properties from given force constants (8 atoms): 2 s on 4 vCPUs (AMD EPYC).", "phonopy, phonon density of states from given force constants (8 atoms): 1 s on 4 vCPUs (Intel Xeon).", "phonopy, phonon dispersion from given force constants (8 atoms): 1 s on 4 vCPUs (Intel Xeon).", "Together these used 2.7 vCPU-hours."]}}